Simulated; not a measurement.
{"formula": "Li4MnSn2Se7", "space_group": "Cc", "property": "electric field gradients and quadrupole couplings", "method": {"name": "r²SCAN+rVV10", "program": "dft", "known_error": "In our tests on 74 crystals, none a known magnet or with a U, 83 quadrupole couplings lay typically 10% from the measured ones, but small ones can be far off, and in four salts with nearly degenerate d orbitals Fe's Mössbauer splittings were mostly 1.6 to 3 times too large."}, "notes": ["The gradients are for atoms at rest. Vzz is the tensor's principal value of largest size. A coupling is the size of eQVzz/h, for the isotope's tabulated quadrupole moment Q (Stone, IAEA, INDC(NDS)-0833, 2021). A site's number counts its element's sites in the structure's order.", "Spin–orbit coupling is left out, which can move the gradients at and beside Sn. In our tests it moved some heavy elements' by next to nothing, and Bi's in Bi₂Se₃ by over half.", "The gradients are those of the magnetic state, whose order, uneven filling of the orbitals or slight distortion can give a site a gradient or an asymmetry that the structure's symmetry forbids. Where it makes a site's atoms differ, the largest is given. An NQR line leaves out the hyperfine field of that order, which would split it.", "The remaining notes are on the crystal's structure and ground state.", "Without a U, the gap in r²SCAN+rVV10 of a compound with moments on an open d shell can be several times too narrow.", "r²SCAN+rVV10 can choose the wrong magnetic order, or give one to a crystal that really has none."], "caution": "Some of these results are doubtful; see the notes after them.", "structure": {"cell": {"a": 18.19, "b": 7.215, "c": 10.738, "beta": 93.21}, "sites": [["Li", "4a", 0, 0.1576, 0], ["Li", "4a", 0.0726, 0.3174, 0.3634], ["Li", "4a", 0.2132, 0.3273, 0.0775], ["Li", "4a", 0.3567, 0.3279, 0.7816], ["Mn", "4a", 0.2854, 0.1496, 0.4251], ["Sn", "4a", 0.1443, 0.1543, 0.7041], ["Sn", "4a", 0.4276, 0.1701, 0.1361], ["Se", "4a", 0.0384, 0.3391, 0.8015], ["Se", "4a", 0.1043, 0.1705, 0.1627], ["Se", "4a", 0.1825, 0.3374, 0.5169], ["Se", "4a", 0.2469, 0.1794, 0.8741], ["Se", "4a", 0.3225, 0.3326, 0.2362], ["Se", "4a", 0.3934, 0.1622, 0.5852], ["Se", "4a", 0.4621, 0.3345, 0.9446]], "relaxed_in": "r²SCAN+rVV10", "starting_structure": "a calculated one from the Materials Project"}, "values": {"sites": {"Li1": {"Vzz_1e21_V_per_m2": 0.059, "asymmetry": 0.15, "isotope": "7Li", "quadrupole_coupling_size_MHz": 0.057, "highest_NQR_line_MHz": 0.029}, "Li2": {"Vzz_1e21_V_per_m2": 0.073, "asymmetry": 0.4, "isotope": "7Li", "quadrupole_coupling_size_MHz": 0.071, "highest_NQR_line_MHz": 0.036}, "Li3": {"Vzz_1e21_V_per_m2": -0.045, "asymmetry": 0.91, "isotope": "7Li", "quadrupole_coupling_size_MHz": 0.043, "highest_NQR_line_MHz": 0.024}, "Li4": {"Vzz_1e21_V_per_m2": -0.027, "asymmetry": 0.32, "isotope": "7Li", "quadrupole_coupling_size_MHz": 0.026, "highest_NQR_line_MHz": 0.013}, "Mn": {"Vzz_1e21_V_per_m2": 0.88, "asymmetry": 0.81, "Vzz_axis": "at 68° to its shortest bond (to Se)", "isotope": "55Mn", "quadrupole_coupling_size_MHz": 7.04, "highest_NQR_line_MHz": 1.92}, "Sn1": {"Vzz_1e21_V_per_m2": 8.91, "asymmetry": 0.91}, "Sn2": {"Vzz_1e21_V_per_m2": 8.32, "asymmetry": 0.7}, "Se1": {"Vzz_1e21_V_per_m2": -30.6, "asymmetry": 0.61}, "Se2": {"Vzz_1e21_V_per_m2": 39.1, "asymmetry": 0.01}, "Se3": {"Vzz_1e21_V_per_m2": 32.6, "asymmetry": 0.38}, "Se4": {"Vzz_1e21_V_per_m2": 31.4, "asymmetry": 0.35}, "Se5": {"Vzz_1e21_V_per_m2": 31.7, "asymmetry": 0.32}, "Se6": {"Vzz_1e21_V_per_m2": 31.6, "asymmetry": 0.38}, "Se7": {"Vzz_1e21_V_per_m2": 37.2, "asymmetry": 0.03}}}, "ground_state": {"method": "r²SCAN+rVV10", "program": "dft", "energy_above_hull_meV_per_atom": 0, "magnetic_order": "antiferromagnetic"}, "notes_on_the_results": {"notes": ["By Löwdin's projections, Mn's d orbitals hold 5.33 electrons, and dxy + dx²−y² − (dxz + dyz)/2 − dz² is +0.02, with z along the axis of Vzz. These counts move charge from anions to cations, so they compare only between sites with like neighbours, and to about 0.03 electron. A positive imbalance makes Vzz more positive, but uneven p orbitals, which aren't counted, often outweigh it.", "Where the asymmetry is near 1, Vzz's sign and axis say little."]}, "run_times": {"this_property": ["r²SCAN+rVV10 single point with electric field gradients (28 atoms, 60 k-points, spin-polarised): 96 s on 16 vCPUs (AMD EPYC).", "r²SCAN+rVV10 single point (28 atoms, 60 k-points, spin-polarised): 4.0 min on 16 vCPUs (AMD EPYC).", "Together these used 90 vCPU-minutes."]}}